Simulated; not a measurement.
{"formula": "SrRu2BP", "space_group": "I4mm", "property": "optical response and colour of a metal", "method": {"name": "r²SCAN", "program": "dft", "known_error": "In our tests on 21 metals, its reflectance near 633 nm missed the measured one by 4 percentage points in the median, but by 19 to 28 in copper, TiN and AuAl₂, and in an earlier test by 38 in VN."}, "notes": ["The spectrum is that of independent particles, without local fields or spin–orbit coupling. The free electrons' damping isn't calculated, but taken as 0.1 eV. The transitions between bands are smeared by 0.1 eV, and their lifetimes, which would smooth peaks and dips, are left out.", "A reflectance is a flat surface's at normal incidence, and the colour is that of its mirror reflection in daylight. They and ε are means over polarisations. The film is free-standing and has that mean ε, and the sunlight is AM1.5G. The sphere is far smaller than the wavelength, and a value for a range is a mean over photon energy.", "The lowest plasmon is taken as the first energy at which ε₁ rises through zero with an ε₂ under 2, or under 5 if that zero is sharp. The strongest peak of energy loss can lie far higher. Over 8 eV ε₁ often grazes zero, so the plasmon can be many eV wide, and another zero could have counted. Its energy hasn't been tested against measurement."], "values": {"unscreened_plasma_energy_of_free_electrons_eV": 2.62, "least_unscreened_plasma_energy_over_polarisations_eV": 1.56, "polarisation_of_plasmon_and_onset": "across c", "lowest_plasmon_eV": 16.36, "interband_onset_eV": null, "reflectance_percent": {"450 nm": 37, "550 nm": 39, "633 nm": 38, "650 nm": 37}, "permittivity_at_633_nm": {"ε1": 6.1, "ε2": 12}, "interband_ε2": {"0.5 eV": 6.4, "0.75 eV": 11, "1 eV": 27, "1.25 eV": 28, "1.5 eV": 14, "2 eV": 12, "3 eV": 10, "5 eV": 5.9}, "colour_CIELAB": {"L*": 69, "a*": -2, "b*": 3, "C*": 3}, "sunlight_absorbed_by_an_opaque_piece_percent": 56, "daylight_through_a_10_nm_film_percent": 35, "width_of_hyperbolic_range_eV": 0.0, "absorption_of_a_small_sphere_in_water_um2_per_um3": {"400 to 700 nm": 15, "700 to 1350 nm": 7.2}, "mean_interband_ε2_from_800_to_2500_nm": 19}, "structure": {"cell": {"a": 4.021, "c": 10.746}, "sites": [["Sr", "2a", 0, 0, 0], ["Ru", "4b", 0, 0.5, 0.2416], ["B", "2a", 0, 0, 0.6781], ["P", "2a", 0, 0, 0.3416]], "relaxed_in": "r²SCAN", "starting_structure": "a calculated one from the Open Quantum Materials Database"}, "ground_state": {"method": "r²SCAN", "program": "dft", "energy_above_hull_meV_per_atom": 0, "magnetic_order": "none"}, "notes_on_the_results": {"notes": ["The free electrons' plasma energy is 2.62 eV (3.0 across c and 1.6 along c). The plasmon is given for light polarised across c, where the crystal conducts best. That polarisation's ε₁ first rises through zero at 0.51 eV, but with an ε₂ of 15 that is too damped to count as a plasmon. The lowest zero that is sharp, or has little loss, is the plasmon at 16.36 eV.", "Up to 8 eV, the mean ε₂ of the transitions between bands has local peaks of 36 at 1.1 eV and 10 at 4.4 eV. For light polarised across c, the ε₂ of the transitions between bands is already over 1 at 0.3 eV, the lowest energy that is looked at, so no onset is given. A clear window, in which it stays under 1 just above the plasmon, is looked for only where the plasmon lies under 5 eV.", "At 633 nm, by axis, ε is 5.9 + 15i across c and 6.4 + 5.3i along c. Depending on the polarisation, it reflects 44% across c and 26% along c, a contrast of 17 points by the unrounded values.", "Between 0.5 and 5 eV, a small sphere of it in water absorbs with its most prominent peak at 4.89 eV, where its cross-section for each volume is 54 μm² per μm³ and ε is −0.33 + 7.2i for the polarisation that absorbs most. The sphere's plasmon needs ε₁ near −3.5 and a small ε₂.", "From 5.67 eV to 7.04 eV, ε₁ is negative for one polarisation and positive for another, and that is the widest of several such stretches. But to count as hyperbolic it has to be larger in size than ε₂ in both, and no such range is 0.05 eV wide. Within that stretch it comes nearest at 6.52 eV, where ε is −0.96 + 5.5i across c and 4.8 + 8.2i along c."]}, "run_times": {"this_property": ["r²SCAN single point with independent-particle optics (5 atoms, 800 k-points, 400-point k-mesh for the optics, 68 bands, k·p interpolation between the k-points): 31 s on 4 vCPUs (AMD EPYC)."]}}